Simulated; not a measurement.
{"material": "amorphous SiO₂/largely crystalline HfO₂ with an oxide layer of 75% Ti and 25% C", "family": "dipole layers between amorphous silica and largely crystalline hafnia", "design": {"dopant": "Ti", "codopant": "C", "share": 25}, "added_cations_1e14_per_cm2": {"C": 1.81, "Ti": 5.44}, "method": "Learned potentials made this structure. NEP89 quenched the two films, and PET-MAD relaxed them, and then, with every mass set to 25 u, melted the middle of the stack at 5000 K, held it at 3200 K for 4.5 ps, cooled it to 1400 K in 9 ps and then to 100 K, and relaxed it. r²SCAN at 500 eV (PAW, Γ point, dipole correction) then relaxed it for up to 12 steps, towards 0.12 eV/Å. Atoms tagged 0 stayed where the potentials put them, and those tagged 2 moved as one body. The undoped stacks' and crystalline oxides' values were calculated beforehand in the DFT code, with the same PAW files. A threshold shift is the vacuum step of a blank, which is the same stack with a layer of HfO₂, less this stack's. In trials with C alone, no chain of bonds joined the silica to the hafnia in 12 of 16 cells. The shift of such a cell is that of two separate faces with the oxide between them, and not of a bonded gate stack. About half of the carbon was free CO₂.", "check_against_measurements": "This method missed its check: for six elements, differences between mean shifts were 0.32 V off, where 0.25 was allowed and predicting no change gives 0.44. That supports a large change's direction, and not its size. The other quantities are unchecked. No measured shift was compared for C. Measured with Ti alone, in other stacks: about +0.25 V for 1 nm of its oxide (Maeng et al., Applied Physics Letters 96, 082905, 2010).", "limits": "There is no silicon channel, gate metal or fixed charge, and the layer was put at the interface by hand. The potentials have no explicit long-range electrostatics. PET-MAD's energies favour large dipoles more than r²SCAN's do, so it probably exaggerates differences between layers. The slab's free faces can set its gap. The melt's height is fixed by an assumed volume for each oxide, which the added thickness mostly repeats.", "note": "This is one small glass. Its step scatters from glass to glass by 0.6 to 1.2 V, depending on the layer, so only the mean of many is a prediction. A state's shares are as the DFT code divides it among the atoms, and another division would give other shares.", "zero_of_the_shifts": "The blank only adds HfO₂ to HfO₂, which should shift nothing, yet its vacuum step lies 0.26 ± 0.05 V from that of the stack with no layer, for an unknown cause. So the zero of these shifts is unsure by about that much, and those from the blank were mostly more negative than the measured ones. This layer's mean shift is negative from the blank and positive from the stack with no layer, so the calculation doesn't show which way it moves a threshold.", "threshold_shift_of_all_cells_V": {"mean": -0.143, "standard_error": 0.059, "cells": 124, "mean_from_the_stack_with_no_layer": 0.131}, "r2SCAN": {"vacuum_step_hafnia_less_silica_eV": -2.294, "slab_gap_eV": 2.506, "highest_filled_state_shares": {"O": 0.93, "Si": 0.02, "Hf": 0.0, "Ti": 0.0, "C": 0.05}, "lowest_empty_state_shares": {"O": 0.19, "Si": 0.01, "Hf": 0.02, "Ti": 0.78, "C": 0.0}, "threshold_shift_V": -0.092, "largest_force_left_eV_per_angstrom": 0.061, "dopants": {"C": {"effective_coordination_number": 2.8, "oxygen_bond_angstrom": 1.274, "share_of_its_oxygens_on_Si": 0.33, "share_of_its_oxygens_on_Hf": 0.33}, "Ti": {"effective_coordination_number": 4.06, "oxygen_bond_angstrom": 1.842, "share_of_its_oxygens_on_Si": 0.22, "share_of_its_oxygens_on_Hf": 0.74}}, "Si_O_Si_bridges": 44, "oxygens_on_one_Si": 9, "O_O_bonds": 0}, "structure_from_the_learned_potentials": {"cell_angstrom": [10.5, 10.5, 29.0], "elements": "O Si Si Si O O O Si O O O Si Si O Si O Si Si Si O Si O O Si O O O Si Si O O O O O Si O O Si O O Si O O O O Si O O Si O O O O Si O Si O O O Si Si O O Si O O O O O O O O Hf O O Hf O O O O Hf O O Hf Hf O Hf O O O Hf O Hf O O O O O Hf O Hf O O O Hf O O Hf O O Hf Hf O O Hf O O O O Hf Hf O O O O Hf O Hf O O Hf O O O Hf O O O Hf O Hf O O Hf Ti O O O O O O O Ti O Ti O C C O Ti O O O O Ti Ti O O", "tags": "111000111110010001101110010110011100010110000011001010110000011100100001212122111212211222111112212121112212111121222211221111222212112222221121111111111111111111111111", "positions_angstrom": [[2.341, 0.269, 12.782], [5.118, 2.868, 10.868], [6.37, 7.386, 9.037], [1.159, 3.825, 5.808], [6.919, 7.622, 5.823], [6.469, 1.469, 6.045], [10.389, 4.032, 9.687], [9.779, 2.689, 10.346], [1.456, 10.213, 10.379], [7.958, 0.219, 10.975], [3.938, 10.301, 11.054], [8.874, 3.632, 6.133], [10.361, 4.846, 8.308], [7.921, 9.332, 13.283], [3.841, 4.795, 5.611], [1.033, 4.197, 7.394], [7.846, 0.888, 6.722], [7.462, 1.292, 9.814], [4.043, 9.249, 9.891], [4.77, 3.497, 5.212], [6.5, 5.589, 11.641], [10.017, 1.212, 9.692], [3.34, 7.027, 14.112], [8.081, 8.376, 6.707], [1.217, 0.791, 8.044], [6.781, 6.316, 10.191], [1.856, 8.238, 7.225], [6.387, 9.479, 13.862], [0.456, 0.02, 9.176], [8.982, 2.022, 6.426], [10.392, 9.069, 8.677], [8.057, 1.548, 16.672], [5.235, 6.285, 12.404], [7.794, 5.782, 12.616], [2.26, 1.358, 6.942], [3.602, 4.779, 7.211], [3.718, 9.927, 8.435], [8.683, 10.486, 12.394], [2.317, 4.683, 5.019], [8.182, 2.73, 10.097], [4.108, 0.544, 12.561], [7.567, 8.204, 8.266], [1.594, 2.268, 5.793], [10.159, 4.002, 5.181], [4.715, 6.122, 5.29], [6.066, 3.047, 6.096], [6.099, 4.025, 11.456], [5.912, 1.676, 10.064], [0.318, 7.854, 7.701], [0.245, 6.421, 8.474], [5.557, 10.254, 12.757], [8.157, 9.908, 6.166], [1.736, 8.25, 12.026], [4.162, 3.597, 8.153], [10.296, 2.622, 11.849], [4.908, 6.729, 13.926], [7.372, 3.883, 5.571], [3.384, 2.216, 7.754], [7.768, 0.681, 8.308], [3.17, 9.232, 7.058], [5.41, 7.195, 6.3], [4.168, 3.659, 9.77], [5.481, 8.526, 9.762], [1.317, 9.828, 11.916], [5.585, 6.609, 7.815], [2.811, 0.039, 6.165], [4.344, 2.114, 12.096], [9.612, 7.793, 6.58], [8.996, 4.578, 7.456], [4.389, 8.449, 6.368], [5.712, 3.369, 7.667], [5.402, 5.668, 15.075], [4.107, 0.059, 23.552], [5.55, 0.468, 18.012], [5.579, 0.06, 22.167], [4.751, 0.175, 20.045], [2.814, 8.817, 23.924], [8.099, 7.059, 21.973], [8.969, 9.375, 15.985], [9.31, 7.406, 18.418], [1.959, 0.716, 14.896], [8.102, 3.56, 21.974], [2.987, 6.187, 16.756], [4.107, 3.56, 23.555], [6.691, 5.313, 22.459], [5.473, 6.716, 18.076], [1.721, 7.376, 15.175], [5.574, 7.061, 22.165], [0.008, 1.81, 23.975], [0.007, 8.811, 23.978], [7.412, 1.243, 18.512], [3.647, 5.062, 19.661], [9.893, 9.093, 17.654], [9.0, 2.018, 19.729], [0.19, 8.856, 20.341], [2.854, 0.061, 21.966], [5.255, 8.809, 23.98], [3.006, 7.418, 19.161], [9.359, 3.56, 23.555], [1.777, 3.451, 18.11], [1.44, 5.314, 22.453], [3.807, 2.03, 19.637], [1.547, 2.492, 14.027], [4.012, 0.656, 14.414], [1.444, 1.812, 22.452], [0.323, 7.063, 22.162], [0.432, 5.714, 16.875], [6.694, 1.81, 22.46], [9.524, 4.358, 17.88], [1.151, 1.596, 20.375], [4.842, 6.855, 19.959], [9.806, 6.956, 20.228], [5.579, 3.561, 22.168], [2.948, 0.966, 16.698], [1.443, 8.812, 22.451], [0.328, 0.062, 22.162], [0.006, 5.312, 23.978], [5.252, 5.311, 23.981], [0.866, 5.717, 20.071], [2.114, 1.594, 18.567], [9.357, 7.061, 23.555], [8.105, 0.054, 21.974], [3.054, 10.106, 19.053], [0.461, 0.284, 18.285], [6.245, 1.595, 20.311], [10.086, 0.319, 20.152], [2.852, 3.562, 21.971], [9.362, 0.058, 23.554], [8.065, 5.313, 23.928], [8.068, 1.812, 23.93], [9.0, 5.774, 14.189], [2.812, 5.316, 23.924], [10.364, 1.082, 15.182], [8.511, 10.094, 18.914], [6.692, 8.811, 22.458], [2.847, 7.07, 21.969], [0.326, 3.563, 22.163], [2.815, 1.813, 23.924], [4.104, 7.062, 23.553], [5.256, 1.81, 23.981], [2.027, 5.336, 18.473], [6.452, 10.383, 15.247], [8.065, 8.81, 23.931], [5.109, 3.633, 19.537], [4.72, 0.156, 16.212], [8.586, 1.243, 13.452], [2.995, 7.972, 10.135], [5.525, 8.808, 20.296], [8.779, 5.673, 16.248], [4.137, 9.029, 16.574], [4.805, 4.0, 17.562], [9.585, 3.977, 14.254], [4.787, 5.623, 16.809], [10.263, 10.058, 12.338], [2.868, 8.676, 17.94], [5.84, 8.03, 14.24], [9.742, 5.272, 16.998], [2.26, 7.397, 11.097], [1.572, 9.267, 14.811], [8.629, 3.825, 19.457], [8.652, 5.359, 20.263], [2.055, 6.229, 11.149], [1.26, 8.298, 17.18], [6.032, 5.285, 20.423], [8.575, 0.513, 15.322], [10.32, 2.461, 13.675], [0.143, 6.761, 14.175], [7.051, 3.374, 18.716]]}, "structure_after_r2SCAN": {"cell_angstrom": [10.5, 10.5, 29.0], "elements": "O Si Si Si O O O Si O O O Si Si O Si O Si Si Si O Si O O Si O O O Si Si O O O O O Si O O Si O O Si O O O O Si O O Si O O O O Si O Si O O O Si Si O O Si O O O O O O O O Hf O O Hf O O O O Hf O O Hf Hf O Hf O O O Hf O Hf O O O O O Hf O Hf O O O Hf O O Hf O O Hf Hf O O Hf O O O O Hf Hf O O O O Hf O Hf O O Hf O O O Hf O O O Hf O Hf O O Hf Ti O O O O O O O Ti O Ti O C C O Ti O O O O Ti Ti O O", "tags": "111000111110010001101110010110011100010110000011001010110000011100100001212122111212211222111112212121112212111121222211221111222212112222221121111111111111111111111111", "positions_angstrom": [[2.302, 0.343, 12.754], [5.091, 2.896, 10.842], [6.368, 7.384, 9.02], [1.159, 3.825, 5.808], [6.919, 7.622, 5.823], [6.469, 1.469, 6.045], [10.374, 4.038, 9.689], [9.77, 2.687, 10.321], [1.458, 10.245, 10.358], [7.949, 0.205, 10.93], [3.928, 10.189, 11.114], [8.874, 3.632, 6.133], [10.361, 4.846, 8.308], [7.883, 9.361, 13.242], [3.841, 4.795, 5.611], [1.033, 4.197, 7.394], [7.846, 0.888, 6.722], [7.44, 1.3, 9.798], [4.029, 9.213, 9.88], [4.77, 3.497, 5.212], [6.442, 5.604, 11.594], [10.001, 1.216, 9.67], [3.242, 7.048, 14.024], [8.081, 8.376, 6.707], [1.217, 0.791, 8.044], [6.775, 6.294, 10.15], [1.856, 8.238, 7.225], [6.344, 9.602, 13.768], [0.443, 0.025, 9.16], [8.982, 2.022, 6.426], [10.392, 9.069, 8.677], [8.012, 1.738, 16.525], [5.15, 6.318, 12.295], [7.716, 5.844, 12.575], [2.26, 1.358, 6.942], [3.602, 4.779, 7.211], [3.718, 9.927, 8.435], [8.67, 10.499, 12.348], [2.317, 4.683, 5.019], [8.168, 2.73, 10.107], [4.089, 0.604, 12.508], [7.567, 8.204, 8.266], [1.594, 2.268, 5.793], [10.159, 4.002, 5.181], [4.715, 6.122, 5.29], [6.066, 3.047, 6.096], [6.077, 4.027, 11.467], [5.889, 1.689, 10.063], [0.318, 7.854, 7.701], [0.245, 6.421, 8.474], [5.648, 10.547, 12.701], [8.157, 9.908, 6.166], [1.752, 8.301, 12.004], [4.162, 3.597, 8.153], [10.318, 2.605, 11.816], [4.813, 6.821, 13.793], [7.372, 3.883, 5.571], [3.384, 2.216, 7.754], [7.768, 0.681, 8.308], [3.17, 9.232, 7.058], [5.41, 7.195, 6.3], [4.157, 3.703, 9.76], [5.476, 8.51, 9.762], [1.307, 9.865, 11.889], [5.585, 6.609, 7.815], [2.811, 0.039, 6.165], [4.224, 2.161, 12.009], [9.612, 7.793, 6.58], [8.996, 4.578, 7.456], [4.389, 8.449, 6.368], [5.712, 3.369, 7.667], [5.406, 5.82, 14.949], [3.957, 0.298, 23.437], [5.542, 0.658, 17.911], [5.429, 0.299, 22.052], [4.743, 0.4, 19.915], [2.664, 9.056, 23.81], [7.949, 7.297, 21.858], [8.941, 9.502, 15.88], [9.167, 7.604, 18.314], [1.933, 0.803, 14.845], [7.952, 3.798, 21.859], [2.973, 6.296, 16.641], [3.957, 3.798, 23.44], [6.541, 5.551, 22.344], [5.532, 6.865, 17.893], [1.66, 7.426, 15.127], [5.424, 7.3, 22.05], [-0.142, 2.048, 23.86], [-0.143, 9.05, 23.863], [7.385, 1.482, 18.369], [3.664, 5.312, 19.544], [9.841, 9.257, 17.557], [8.962, 2.25, 19.609], [0.119, 9.075, 20.218], [2.704, 0.299, 21.852], [5.105, 9.047, 23.865], [3.079, 7.67, 18.987], [9.209, 3.798, 23.44], [1.774, 3.683, 18.011], [1.29, 5.553, 22.338], [3.786, 2.258, 19.529], [1.549, 2.614, 14.024], [3.993, 0.685, 14.363], [1.294, 2.05, 22.337], [0.173, 7.302, 22.047], [0.417, 5.914, 16.731], [6.544, 2.048, 22.345], [9.526, 4.594, 17.79], [1.081, 1.845, 20.248], [4.907, 7.092, 19.741], [9.725, 7.173, 20.104], [5.429, 3.8, 22.053], [2.926, 1.093, 16.633], [1.293, 9.051, 22.336], [0.178, 0.3, 22.047], [-0.145, 5.55, 23.863], [5.102, 5.55, 23.866], [0.839, 6.016, 19.926], [2.094, 1.826, 18.483], [9.207, 7.299, 23.44], [7.955, 0.292, 21.86], [3.012, 10.353, 19.031], [0.474, 0.448, 18.164], [6.205, 1.847, 20.19], [10.051, 0.545, 19.997], [2.702, 3.801, 21.856], [9.212, 0.296, 23.439], [7.915, 5.551, 23.814], [7.918, 2.051, 23.815], [8.973, 5.873, 14.085], [2.662, 5.555, 23.809], [10.348, 1.162, 15.095], [8.49, 10.342, 18.77], [6.542, 9.049, 22.343], [2.697, 7.308, 21.854], [0.176, 3.801, 22.048], [2.665, 2.052, 23.809], [3.954, 7.301, 23.438], [5.105, 2.048, 23.866], [2.03, 5.564, 18.376], [6.418, 10.429, 15.204], [7.915, 9.048, 23.816], [5.103, 3.851, 19.418], [4.712, 0.264, 16.132], [8.553, 1.287, 13.373], [2.968, 7.947, 10.099], [5.568, 9.041, 20.174], [8.748, 5.852, 16.137], [4.095, 9.157, 16.553], [4.782, 4.143, 17.446], [9.581, 4.082, 14.205], [4.77, 5.76, 16.672], [10.245, 10.061, 12.316], [2.761, 8.979, 17.857], [5.628, 8.21, 14.034], [9.726, 5.477, 16.875], [2.212, 7.419, 11.068], [1.575, 9.345, 14.83], [8.61, 4.053, 19.341], [8.714, 5.502, 20.281], [1.941, 6.262, 11.13], [1.179, 8.386, 17.158], [6.052, 5.515, 20.285], [8.546, 0.636, 15.227], [10.332, 2.565, 13.633], [0.093, 6.883, 14.073], [7.036, 3.605, 18.577]]}, "run_times": ["melt and quench of 2 cells with the learned potential PET-MAD, 64 runs (168 atoms): 2,254 to 6,858 s each on 4 vCPUs (AMD EPYC, Intel Xeon).", "r²SCAN relaxation, 124 runs (168 atoms): 97 to 1,110 s each on 16 vCPUs (AMD EPYC, Intel Xeon).", "HSE06 single point, 4 runs (168 atoms): 434 to 783 s each on 16 vCPUs (AMD EPYC, Intel Xeon)."]}